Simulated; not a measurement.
{"formula": "PbV(PO4)2", "space_group": "C2/m", "property": "orbital make-up of the electronic states", "method": {"name": "r²SCAN+U (U = 1 eV on V), with Löwdin's projections of the states", "program": "our DFT code", "known_error": "In our tests on eleven compounds of Cr to Ni, VASP's U, which acts on other orbitals than our DFT code's, gave the d states 1 to 9 points more of the valence edge, in one made the lowest empty state another band's, and moved the d states' centre up by up to 0.4 eV and the anion's p down by up to 0.6 in the five where those were compared, while another choice of orbitals often changes a share by 10 to 60% of itself."}, "notes": ["Our DFT code projects the states on free atoms' orbitals, made orthogonal by Löwdin's method, and our own script averages over energy, so counts and shares are approximate.", "A shell's centre is the mean energy of the middle 80% of its filled states, over all its element's atoms, and its marks are the means around their 10% and 90% points. Its count includes its share of the bonds, so a formally empty shell has one too.", "What a shell has below the lowest energy that is counted, as in the 2s bands of N, O and F, is left out, so its count can be short.", "Energies are from the valence-band top, and states are counted down to −12 eV, or −17 for Pb 6s. A shell may have gaps between its marks, so its centre is a mean and needn't be a level. Weight in a distant band can pull a mark far out, and the centre too.", "The U lowers the filled states of the shell that it acts on and raises the empty ones, so these figures depend on its size.", "The shares of the highest filled and the lowest empty state are means over any states that are degenerate with them. Those within 0.3 eV can differ, since a flatter band nearby can outweigh that state.", "The rest of the states lies in shells that aren't named, such as most elements' outer s, or in no orbital, as between the atoms. Most metals' empty p shells aren't projected on, so their neighbours' counts and shares take in part of that weight.", "These states are calculated without spin–orbit coupling, which would split Pb 6p.", "The remaining notes are on the crystal's structure and ground state.", "r²SCAN+U can choose the wrong magnetic order, or give one to a crystal that really has none.", "A U can give moments to a compound with one d electron that really has none, as it does the metal SrVO₃, and VO₂, whose ions really pair."], "caution": "The crystal's structure or ground state is in some doubt; see the notes after the results.", "values": {"filled_shells": {"Pb 6s": {"electrons_per_atom": 1.9, "centre_eV": -5.41, "lower_mark_eV": -7.7, "upper_mark_eV": -1.2}, "Pb 6p": {"electrons_per_atom": 0.7, "centre_eV": -3.93, "lower_mark_eV": -6.7, "upper_mark_eV": -1.9}, "V 3d": {"electrons_per_atom": 2.9, "centre_eV": -3.5, "lower_mark_eV": -7.6, "upper_mark_eV": -0.1}, "P 3p": {"electrons_per_atom": 1.0, "centre_eV": -5.77, "lower_mark_eV": -7.2, "upper_mark_eV": -2.9}, "O 2p": {"electrons_per_atom": 5.0, "centre_eV": -3.57, "lower_mark_eV": -7.2, "upper_mark_eV": -1.2}}, "shares_within_0.3_eV_of_the_valence_band_top_percent": {"V 3d": 60, "O 2p": 33, "Pb 6s": 2, "Pb 6p": 1, "P 3p": 1, "the rest": 2}, "shares_within_0.3_eV_of_the_conduction_band_bottom_percent": {"V 3d": 76, "O 2p": 20, "P 3p": 1, "the rest": 3}, "shares_of_the_highest_filled_state_percent": {"V 3d": 57, "O 2p": 36, "Pb 6s": 3, "Pb 6p": 1, "P 3p": 1, "the rest": 2}, "shares_of_the_lowest_empty_state_percent": {"V 3d": 79, "O 2p": 17, "P 3p": 2, "the rest": 2}}, "structure": {"cell": {"a": 8.01, "b": 5.207, "c": 7.432, "beta": 94.33}, "sites": [["Pb", "2a", 0, 0, 0], ["V", "2c", 0, 0, 0.5], ["P", "4i", 0.3671, 0, 0.7145], ["O", "4i", 0.2257, 0, 0.5601], ["O", "4i", 0.3061, 0, 0.9017], ["O", "8j", 0.0265, 0.2564, 0.3102]], "relaxed_in": "r²SCAN+U (U = 1 eV on V)", "starting_structure": "a calculated one from the Open Quantum Materials Database"}, "ground_state": {"method": "r²SCAN+U", "program": "our DFT code", "energy_above_hull_meV_per_atom": 0, "magnetic_order": "antiferromagnetic"}, "notes_on_the_results": {"notes": ["The remaining notes are on the crystal's structure and ground state.", "The electrons with a U may settle in several states, and this is the lowest that a search found in this cell."]}, "run_times": {"this_property": ["Our DFT code, r²SCAN+U single point with density of states (24 atoms, 96 k-points, 768-point k-mesh for the density of states, spin-polarised): 93 s on 16 vCPUs (AMD EPYC)."]}}